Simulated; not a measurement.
{"formula": "IrCuAl2", "space_group": "Cmme", "property": "Seebeck coefficient against doping and temperature", "of": {"carriers": "electrons"}, "method": {"name": "Boltzmann equation at a constant relaxation time, on r²SCAN's bands with spin–orbit coupling", "program": "The DFT code and BoltzTraP2 26.3.1", "known_error": "In our tests on six undoped semimetals at 300 K, it had the wrong sign in four, and missed the measured coefficients by 9 to 177 μV/K. In later tests with the DFT code on ScAs and WSi₂, whose bands overlap by over 1 eV, it had the right signs, and missed their small coefficients by up to 7 μV/K. Our only test on a doped crystal whose bands overlap by over 0.1 eV in r²SCAN was Cu₃SbSe₄, which is really a semiconductor, and there it missed measured coefficients by up to 340 μV/K."}, "notes": ["Each mass is that of one parabolic band with as many electrons and the same conductivity or Seebeck coefficient. Those are of the electrons alone, and count the undoped crystal's own among them.", "The values without an axis are for grains of all orientations side by side.", "While one sign of carrier conducts, the coefficient depends on how the relaxation time changes with energy, and not on its length. The second set of values has scattering in proportion to the density of states, which in doped crystals missed measurements by more, nearly always falling short, and sometimes had the wrong sign. Among undoped semimetals it had the measured sign in CoSi, NbP, NbAs, TaAs and ScAs, but on r²SCAN's bands not in Fe₂VAl.", "Doping only moves the Fermi level in the static crystal's bands, which is crude at 10²¹ per cm³. Phonon drag and polarons are left out, and whether the crystal can be so doped or so heated isn't calculated."], "caution": "Some of these results are doubtful; see the notes after them.", "values": {"seebeck_coefficient_microvolt_per_K": null}, "structure": {"cell": {"a": 5.071, "b": 8.055, "c": 5.204}, "sites": [["Ir", "4g", 0, 0.25, 0.3195], ["Cu", "4a", 0.25, 0, 0], ["Al", "4b", 0.25, 0, 0.5], ["Al", "4g", 0, 0.25, 0.8279]], "relaxed_in": "r²SCAN", "starting_structure": "a calculated one from the Materials Project"}, "ground_state": {"method": "r²SCAN", "program": "dft", "energy_above_hull_meV_per_atom": 0, "magnetic_order": "none"}, "notes_on_the_results": {"notes": ["The interpolation misses further points by about 15 meV, which is more than our check allows. So the figures are only a guide, and aren't counted as this crystal's values.", "The undoped crystal's own electrons and holes change the coefficient by 10 μV/K or more up to 10²¹ per cm³ at 300 K, up to 10²¹ at 600 K and up to 10²¹ at 900 K, and the second set's often at heavier doping and lower temperature too. Those values hang on the overlap, and on giving electrons and holes the same relaxation time.", "The bands have an overlap of 1.14 eV, against an overlap of 1.17 eV without spin–orbit coupling. A narrow gap or an overlap can change much with the method, and these results with it.", "Within 0.3 eV of their bottom, the conduction bands have minima at the zone-boundary point k = (0, 1, 0.5) (one valley). Here k is in the reciprocal axes of the conventional cell. Valleys with a barrier of under 15 meV between them count as one.", "BoltzTraP2 interpolated the bands from 723 k-points that symmetry leaves distinct, and misses further points in and around the overlap by about 15 meV.", "If the real crystal has a gap, even HSE06 may leave it too narrow or closed, since the structure was relaxed without one, which can move the bonds that set it.", "The undoped values hang on the overlap, and the coefficient above all on the assumption that electrons and holes have the same relaxation time. At 300, 600 and 900 K the two sets disagree even in its sign, so the bands alone don't settle it.", "The highest power factor is sought among the dopings of 10¹⁷ to 10²¹ per cm³ that give the coefficient the carriers' own sign, and leave the Fermi level within 0.5 eV of the overlap. At 900 K it is still rising at one of those limits. At 300, 600 and 900 K its coefficient is under 100 μV/K in size, so the carriers' own conduction of heat would leave a poor thermoelectric."]}, "run_times": {"this_property": ["r²SCAN+SOC single point with band energies, 4 runs (8 atoms, 480 k-points): from 16 s (bands at 76 k-points) to 35 s (bands at 264 k-points) on 16 vCPUs (AMD EPYC), summing to 1.8 min.", "BoltzTraP2, band interpolation and Boltzmann transport (8 atoms, 8 bands, 723 irreducible k-points): 38 s on 4 vCPUs (Intel Xeon).", "BoltzTraP2, band interpolation and search for valleys (8 atoms, 8 bands, 723 irreducible k-points): 32 s on 4 vCPUs (Intel Xeon).", "Together these used 33 vCPU-minutes."]}}